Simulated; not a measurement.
{"formula": "MgZn3S4", "space_group": "P-43m", "property": "point defect", "of": {"defect": "Mg vacancy"}, "method": {"name": "HSE06 supercell at one k-point, with the atoms held where r²SCAN left them after a search in PBEsol, and corrected for its size", "program": "VASP 6.6.1, with our DFT code for the band gap and the permittivities, and pydefect 0.10.1 for the correction", "known_error": "This sort of defect wasn't checked systematically, but donors' levels deeper than 0.1 eV were 0.3 eV from measured ones on average, and anion vacancies' 0.5 eV; it binds localised holes less deeply than our study in r²SCAN, by up to 2 eV in the widest gaps."}, "notes": ["Only the nearest neighbours are listed, so longer bonds may be left out.", "The remaining notes are on the crystal's structure and ground state.", "The gap in r²SCAN is typically 20 to 30% too narrow, by our tests."], "caution": "Some of these results are doubtful; see the notes after them.", "structure": {"cell": {"a": 5.458}, "sites": [["Mg", "1a", 0, 0, 0], ["Zn", "3c", 0, 0.5, 0.5], ["S", "4e", 0.2562, 0.2562, 0.2562]], "relaxed_in": "r²SCAN", "starting_structure": "a calculated one from the Materials Project"}, "values": {"host_band_gap_eV": 3.57, "stable_charges": [4, 2, 0, -2], "further_charges_may_be_stable": true, "transition_levels": [{"charges": "+4/+2", "above_valence_band_eV": 0.08, "below_conduction_band_eV": 3.49}, {"charges": "+2/0", "above_valence_band_eV": 0.9, "below_conduction_band_eV": 2.67}, {"charges": "0/-2", "above_valence_band_eV": 1.32, "below_conduction_band_eV": 2.25}]}, "ground_state": {"method": "r²SCAN", "program": "our DFT code", "energy_above_hull_meV_per_atom": 19, "magnetic_order": "none"}, "notes_on_the_results": {"notes": ["Charges from +4 to −2 were calculated, in a supercell of 48 atoms whose images lie 9.5 Å apart. There, at one mean-value k-point, away from Γ, VASP relaxed 38 defect structures with PBEsol, and then, with r²SCAN, the best at each charge that the defect held. A relaxation stops, often at its first step in the second functional, once it is predicted to gain under 4 meV more in the first or 8 meV in the second, and that gain is counted. One that runs out of steps may have up to 50 meV left. The size correction (after Kumagai and Oba) uses a static permittivity of 8.0.", "VASP then ran HSE06 on seven of the defect's structures and on the perfect cell, with the atoms held. Those are the states that were stable in r²SCAN or might become so, and the hybrid hasn't tested any other charge. The valence-band top is the perfect cell's highest level, moved by r²SCAN's step from its k-point to the true top, and the gap of 3.6 eV is HSE06's by our DFT code.", "As the Fermi level rises through the gap, the defect's charge goes from +4 to +2, then 0, then −2. (+4/+2) lies 0.08 eV above the valence-band top and 3.49 eV below the conduction-band bottom. It takes more than one electron at once, but there the charge +3 lies 0.04 eV higher, so near that a negative U isn't shown. (+2/0) lies 0.90 eV above the valence-band top and 2.67 eV below the conduction-band bottom. It takes more than one electron at once, and there the charge +1 lies at most 0.90 eV higher (which is what a free hole adds to the charge of 0), so the size of any negative U isn't known. (0/−2) lies 1.32 eV above the valence-band top and 2.25 eV below the conduction-band bottom. It takes more than one electron at once, but there the charge −1 lies 0.08 eV higher, so near that a negative U isn't shown.", "Counting from the valence-band top, the study from r²SCAN's energies, in the same gap, has (+3/+2) at 0.14 eV; (+2/0) at 0.82 eV; (0/−1) unsettled at 0.83 eV; (−1/−2) at 1.60 eV. That study's energy at a charge of −1 isn't plain r²SCAN's, whose self-interaction tends to spread a carrier. The trapped hole's energy is taken from its orbital, as calculated in the same structure without that carrier.", "At a charge of −2, its 4 nearest S (at first 2.42 Å away) move about 0.1 Å inwards. At a charge of 0, one S atom nearby moves 1.0 Å, and then has 1 S at 2.12 Å and 2 Zn at 2.40 Å, while one other S atom moves 0.9 Å. At a charge of +2, one S atom nearby moves 2.2 Å, into the empty site, and then has 2 S at 2.10 Å. At a charge of +4, one S atom nearby moves 2.0 Å, into the empty site, and then has 2 S at 1.98 to 2.12 Å, while one other S atom moves 1.9 Å towards the site, and 4 atoms have between them formed 3 S–S bonds of 1.98 to 2.12 Å.", "With self-interaction taken out, the study in r²SCAN traps a hole 1.60 eV from the valence-band top, at a charge of −1. Methods can differ by half an eV or more on such a carrier, even on one structure.", "At a charge of 0 or above, the vacancy's holes can bond the anions around it in many ways. So further starting structures brought those anions together, or moved one towards the empty site. The most promising new structures, if any, were also relaxed in r²SCAN, and count where it finds them clearly lower. A still lower one isn't ruled out. That near the valence-band top, and at so high a charge, (+4/+2) may not lie in the gap at all, given the error of the correction for the cell's size.", "HSE06 often makes so wide a gap too narrow, by a few tenths of an eV or, in the widest, by over 2 eV, so levels may lie further from one edge or both than is given, and one just inside the true gap may be missed."]}, "run_times": {"this_property": ["Our DFT code, r²SCAN single point (8 atoms, 54 k-points): 6 s on 4 vCPUs (AMD EPYC).", "Our DFT code, HSE06 single point with band energies (8 atoms, 54 k-points, bands at 1 k-point): 13 s on 16 vCPUs (AMD EPYC).", "Our DFT code, r²SCAN single point with band energies (8 atoms, 108 k-points, bands at 4 k-points): 4 s on 4 vCPUs (AMD EPYC).", "Our DFT code, r²SCAN DFPT Γ-point phonons, permittivity and Born charges with their ground state (8 atoms, 5×5×5 k-mesh, further k-points of its own for the field's response): 27 s on 16 vCPUs (Intel Xeon).", "pydefect, finite-size charge corrections, 52 runs: 2 to 6 s each on 4 vCPUs, summing to 2.0 min.", "Its runs, timed or not, include those on the perfect crystal, and the semilocal search for the defect's structures."]}}